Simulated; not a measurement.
{"formula": "Co3Sn2Se2", "space_group": "R-3m", "property": "electric field gradients and quadrupole couplings", "method": {"name": "r²SCAN", "program": "dft", "known_error": "In our tests on 74 crystals, none a known magnet or with a U, 83 quadrupole couplings lay typically 10% from the measured ones, but small ones can be far off, and in four salts with nearly degenerate d orbitals Fe's Mössbauer splittings were mostly 1.6 to 3 times too large."}, "notes": ["The gradients are for atoms at rest. Vzz is the tensor's principal value of largest size. A coupling is the size of eQVzz/h, for the isotope's tabulated quadrupole moment Q (Stone, IAEA, INDC(NDS)-0833, 2021). A site's number counts its element's sites in the structure's order.", "Spin–orbit coupling is left out, which can move the gradients at and beside Sn. In our tests it moved some heavy elements' by next to nothing, and Bi's in Bi₂Se₃ by over half.", "The gradients are those of the magnetic state, whose order, uneven filling of the orbitals or slight distortion can give a site a gradient or an asymmetry that the structure's symmetry forbids. Where it makes a site's atoms differ, the largest is given. An NQR line leaves out the hyperfine field of that order, which would split it.", "The remaining notes are on the crystal's structure and ground state.", "r²SCAN can give a metal moments that are too large, or that the real one lacks, and can choose the wrong order.", "r²SCAN puts the magnetic metals Cr, Fe and Co too low in energy beside many of their compounds, so this crystal's energy above the hull may be too high."], "caution": "Some of these results are doubtful; see the notes after them.", "values": {"sites": {"Co": {"Vzz_1e21_V_per_m2": 2.28, "asymmetry": 0.38, "Vzz_axis": "towards a neighbouring Se", "isotope": "59Co", "quadrupole_coupling_size_MHz": 23.2, "highest_NQR_line_MHz": 4.89}, "Sn1": {"Vzz_1e21_V_per_m2": -27.1, "asymmetry": 0.0}, "Sn2": {"Vzz_1e21_V_per_m2": 36.1, "asymmetry": 0.0}, "Se": {"Vzz_1e21_V_per_m2": -7.16, "asymmetry": 0.0}}}, "structure": {"cell": {"a": 5.424, "c": 13.614}, "sites": [["Co", "9d", 0.5, 0, 0.5], ["Sn", "3a", 0, 0, 0], ["Sn", "3b", 0, 0, 0.5], ["Se", "6c", 0, 0, 0.2861]], "relaxed_in": "r²SCAN", "starting_structure": "a calculated one from the Alexandria database"}, "ground_state": {"method": "r²SCAN", "program": "dft", "energy_above_hull_meV_per_atom": 155, "magnetic_order": "ferromagnetic"}, "notes_on_the_results": {"notes": ["By Löwdin's projections, Co's d orbitals hold 8.01 electrons, and dxy + dx²−y² − (dxz + dyz)/2 − dz² is +0.28, with z along the axis of Vzz. These counts move charge from anions to cations, so they compare only between sites with like neighbours, and to about 0.03 electron. A positive imbalance makes Vzz more positive, but uneven p orbitals, which aren't counted, often outweigh it.", "At Sn1, Sn2 and Se, a coarser mesh of k-points may change the gradient by up to a quarter, or by 0.04 × 10²¹ V/m² where it is small."]}, "run_times": {"this_property": ["r²SCAN single point with electric field gradients, 2 runs (7 atoms, spin-polarised): 44 s (12×12×12 k-mesh) and 1.7 min (15×15×15 k-mesh) on 16 vCPUs (Intel Xeon).", "r²SCAN single point (7 atoms, 1,024 k-points, spin-polarised): 38 s on 16 vCPUs (Intel Xeon).", "Together these used 49 vCPU-minutes."]}}